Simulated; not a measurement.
{"series": "CH₃ on the dangling bonds in a stack of HfO₂ on Si(001)", "what_changes": "the site", "about": "These values are gathered from the members' own records, and the series may have further members that aren't given here. A pair of members is compared in the methods that have both. The methods disagree on it if two put it in opposite orders, each by more than any stated margin, and it's otherwise too close to tell if one is within that margin. Signs are counted likewise. A percentage is null where the mean size is within the margin. Agreement between methods doesn't show that they're right.", "quantities": [{"quantity": "the binding energy against the free atoms or radicals, in eV, with the Fermi level at mid-gap in Si", "methods_and_checks": ["Plane-wave PAW DFT, with waves that fade out about a cutoff of 510 eV and end at 561, the one k-point (¼, ¼, ¼) and 0.01 eV of Gaussian smearing. The meta-GGA r²SCAN and the screened hybrid HSE06 each relaxed all the atoms, at a fixed lattice. The learned potential PET-MAD proposed the forms. Each defect is in its lowest held charge, and a group such as OH is whole unless a note says otherwise. A layer's band edges are calculated apart, in the same functional on a k-mesh, and lined up by the potential at its inner atoms. They are the bulk material's, and lack a thin layer's confinement, though a monolayer's are those of the lone sheet. A crystal's have r²SCAN's shift from spin–orbit coupling, which nothing else has, and a glass's lie in the tails of its bands. Against 10 measured activation energies of H₂'s reaction with dangling bonds and of the H's loss, with zero-point terms, HSE06 was 0.35 eV off on average (16% of their size). That missed our marks, but beat predicting no change between like cases. The others' mean misses were: HISS 0.36 eV (17%), r²SCAN 0.39 eV (18%). At the Si and Ge of a channel, its barriers counted from H₂ in the gas were on average 0.33 eV too low (21%), and its energies to free an H atom 0.48 eV too high (18%). Some of the measured barriers count from H₂ dissolved in the oxide, which could move that first error by 0.1 eV (6%) either way. Those are all in Si, SiGe, SiC or SiO₂, and no other material's, passivant's or step's energy was checked. r²SCAN's anharmonic X–H stretches were on average 2.6% from 12 measured ones, some of them on free surfaces. That failed our check, as it did no better between like cases than predicting no change. Against 10 measured levels of dangling bonds at Si and SiC under SiO₂, HSE06 was 0.58 eV off on average (28% of the gap). That failed our check, as it did no better between like cases than predicting no change. On Si its +1/0 levels were on average 0.31 eV too low (28%), and its 0/−1 levels 0.13 eV too high (12%). On SiC those of a C adatom over a second-layer C, which may not be the measured centre, were 2.01 eV too high (62%). Against 46 measured levels of main-group defects in bulk crystals, placed in the middle of such stacks' channels, HSE06 gave a value for 43, and was 0.13 eV off on average (7% of the gap). That missed our marks, but beat predicting no change between like cases. Against 24 measured levels of transition metals placed likewise, HSE06 was 0.18 eV off on average (13% of the gap). That passed our check. Against 9 measured levels in insulators, which are less surely assigned, HSE06 gave a value for 7, and was 0.54 eV off on average (8% of the insulator's calculated gap), mostly too low. That missed our marks, but beat predicting no change between like cases. Against 36 measured valence offsets at insulators, HSE06 was 0.73 eV off on average (36% of their size), mostly too low. That missed our marks, but beat predicting no change between like cases. HSE06's isotropic hyperfine couplings were a median of 22% from 9 measured ones. That missed our marks, but beat predicting no change between like cases. For HfO₂ on Si(001), the HSE06 barrier for holes from Si into amorphous HfO₂, as a mean over its interfaces, is 0.20 eV (8%) under the median of 6 laboratories' measurements, which span 0.6 eV. For HfO₂ on Si(001), the HSE06 barrier for electrons from the valence edge of Si into amorphous HfO₂, as a mean over its interfaces, is 0.07 eV (2%) under one laboratory's measurement. "], "members": [{"member": "a dangling bond on Si, backed by three Si, at H111, 0.6 Å into the Si from interface 1, the upper (001) face of Si under HfO₂", "note": "The stack was built round an H atom at this site, so a larger passivant may have less room than one that was there as the insulator grew. Bare: In r²SCAN charge +1 lies 0.39 eV lower, by its relaxation alone, once the defect has moved to a site nearby, which isn't counted here.", "HSE06": 2.04, "HISS": 2.08, "r²SCAN": 2.04}, {"member": "a dangling bond on Si, backed by two Si and one O, at H113, 0.5 Å into the Si from interface 1, the upper (001) face of Si under HfO₂", "note": "The stack was built round an H atom at this site, so a larger passivant may have less room than one that was there as the insulator grew.", "HSE06": 2.8, "HISS": 2.88, "r²SCAN": 2.82}], "agreement": {"margin": 0.05, "all methods": {"on_each_member's_sign": {"agree": 2, "disagree": 0}, "on_each_pair's_order": {"agree": 1, "disagree": 0}}, "HISS against HSE06": {"on_each_member's_sign": {"agree": 2, "disagree": 0}, "on_each_pair's_order": {"agree": 1, "disagree": 0}, "mean_difference": 0.06, "mean_absolute_difference_as_percent_of_the_mean_size": 2.5, "mean_absolute_difference_in_changes_between_members_as_percent_of_their_mean_size": 5.3}, "r²SCAN against HSE06": {"on_each_member's_sign": {"agree": 2, "disagree": 0}, "on_each_pair's_order": {"agree": 1, "disagree": 0}, "mean_difference": 0.01, "mean_absolute_difference_as_percent_of_the_mean_size": 0.4, "mean_absolute_difference_in_changes_between_members_as_percent_of_their_mean_size": 2.6}}}, {"quantity": "the energy that passivation takes up, in eV, with atoms exchanged with their elements and the Fermi level at mid-gap in Si", "methods_and_checks": ["Plane-wave PAW DFT, with waves that fade out about a cutoff of 510 eV and end at 561, the one k-point (¼, ¼, ¼) and 0.01 eV of Gaussian smearing. The meta-GGA r²SCAN and the screened hybrid HSE06 each relaxed all the atoms, at a fixed lattice. The learned potential PET-MAD proposed the forms. Each defect is in its lowest held charge, and a group such as OH is whole unless a note says otherwise. A layer's band edges are calculated apart, in the same functional on a k-mesh, and lined up by the potential at its inner atoms. They are the bulk material's, and lack a thin layer's confinement, though a monolayer's are those of the lone sheet. A crystal's have r²SCAN's shift from spin–orbit coupling, which nothing else has, and a glass's lie in the tails of its bands. Against 10 measured activation energies of H₂'s reaction with dangling bonds and of the H's loss, with zero-point terms, HSE06 was 0.35 eV off on average (16% of their size). That missed our marks, but beat predicting no change between like cases. The others' mean misses were: HISS 0.36 eV (17%), r²SCAN 0.39 eV (18%). At the Si and Ge of a channel, its barriers counted from H₂ in the gas were on average 0.33 eV too low (21%), and its energies to free an H atom 0.48 eV too high (18%). Some of the measured barriers count from H₂ dissolved in the oxide, which could move that first error by 0.1 eV (6%) either way. Those are all in Si, SiGe, SiC or SiO₂, and no other material's, passivant's or step's energy was checked. r²SCAN's anharmonic X–H stretches were on average 2.6% from 12 measured ones, some of them on free surfaces. That failed our check, as it did no better between like cases than predicting no change. Against 10 measured levels of dangling bonds at Si and SiC under SiO₂, HSE06 was 0.58 eV off on average (28% of the gap). That failed our check, as it did no better between like cases than predicting no change. On Si its +1/0 levels were on average 0.31 eV too low (28%), and its 0/−1 levels 0.13 eV too high (12%). On SiC those of a C adatom over a second-layer C, which may not be the measured centre, were 2.01 eV too high (62%). Against 46 measured levels of main-group defects in bulk crystals, placed in the middle of such stacks' channels, HSE06 gave a value for 43, and was 0.13 eV off on average (7% of the gap). That missed our marks, but beat predicting no change between like cases. Against 24 measured levels of transition metals placed likewise, HSE06 was 0.18 eV off on average (13% of the gap). That passed our check. Against 9 measured levels in insulators, which are less surely assigned, HSE06 gave a value for 7, and was 0.54 eV off on average (8% of the insulator's calculated gap), mostly too low. That missed our marks, but beat predicting no change between like cases. Against 36 measured valence offsets at insulators, HSE06 was 0.73 eV off on average (36% of their size), mostly too low. That missed our marks, but beat predicting no change between like cases. HSE06's isotropic hyperfine couplings were a median of 22% from 9 measured ones. That missed our marks, but beat predicting no change between like cases. For HfO₂ on Si(001), the HSE06 barrier for holes from Si into amorphous HfO₂, as a mean over its interfaces, is 0.20 eV (8%) under the median of 6 laboratories' measurements, which span 0.6 eV. For HfO₂ on Si(001), the HSE06 barrier for electrons from the valence edge of Si into amorphous HfO₂, as a mean over its interfaces, is 0.07 eV (2%) under one laboratory's measurement. "], "members": [{"member": "a dangling bond on Si, backed by three Si, at H111, 0.6 Å into the Si from interface 1, the upper (001) face of Si under HfO₂", "note": "The stack was built round an H atom at this site, so a larger passivant may have less room than one that was there as the insulator grew. Bare: In r²SCAN charge +1 lies 0.39 eV lower, by its relaxation alone, once the defect has moved to a site nearby, which isn't counted here.", "HSE06": -0.93, "HISS": -1.09, "r²SCAN": -0.94}, {"member": "a dangling bond on Si, backed by two Si and one O, at H113, 0.5 Å into the Si from interface 1, the upper (001) face of Si under HfO₂", "note": "The stack was built round an H atom at this site, so a larger passivant may have less room than one that was there as the insulator grew.", "HSE06": -1.69, "HISS": -1.89, "r²SCAN": -1.72}], "agreement": {"margin": 0.05, "all methods": {"on_each_member's_sign": {"agree": 2, "disagree": 0}, "on_each_pair's_order": {"agree": 1, "disagree": 0}}, "HISS against HSE06": {"on_each_member's_sign": {"agree": 2, "disagree": 0}, "on_each_pair's_order": {"agree": 1, "disagree": 0}, "mean_difference": -0.18, "mean_absolute_difference_as_percent_of_the_mean_size": 13.7, "mean_absolute_difference_in_changes_between_members_as_percent_of_their_mean_size": 5.3}, "r²SCAN against HSE06": {"on_each_member's_sign": {"agree": 2, "disagree": 0}, "on_each_pair's_order": {"agree": 1, "disagree": 0}, "mean_difference": -0.02, "mean_absolute_difference_as_percent_of_the_mean_size": 1.5, "mean_absolute_difference_in_changes_between_members_as_percent_of_their_mean_size": 2.6}}}]}